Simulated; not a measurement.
{"formula": "Pd2Cu6Ge", "space_group": "C2/m", "property": "orbital make-up of the electronic states", "method": {"name": "r²SCAN, with Löwdin's projections of the states", "program": "our DFT code", "known_error": "In our tests on 61 crystals, our DFT code and VASP agreed within 0.05 eV on a centre and 1 point on a share nine times in ten, but another choice of orbitals often changes a share by 10 to 60% of itself, and typically moves a centre by 0.1 eV, or by 0.3 for an early metal's d and 0.7 for a metal's p."}, "notes": ["Our DFT code projects the states on free atoms' orbitals, made orthogonal by Löwdin's method, and our own script averages over energy, so counts and shares are approximate.", "A shell's centre is the mean energy of the middle 80% of its filled states, over all its element's atoms, and its marks are the means around their 10% and 90% points. Its count includes its share of the bonds, so a formally empty shell has one too.", "Energies are from the Fermi level, and states are counted down to −12 eV, or −17 for Ge 4s and Ge 4p. A shell may have gaps between its marks, so its centre is a mean and needn't be a level. Weight in a distant band can pull a mark far out, and the centre too.", "Densities of states are of both spins, and are converged to about 5%, except beside narrow peaks and in dips. Those at the Fermi level are averaged over about 0.1 eV, so beside a steep edge they take in its tail.", "The rest of the states lies in shells that aren't named, such as most elements' outer s, or in no orbital, as between the atoms. Most metals' empty p shells aren't projected on, so their neighbours' counts and shares take in part of that weight."], "structure": {"cell": {"a": 7.446, "b": 4.927, "c": 6.512, "beta": 101.67}, "sites": [["Pd", "4i", 0.3163, 0, 0.9262], ["Cu", "4i", 0.2492, 0, 0.4987], ["Cu", "8j", 0.0327, 0.2553, 0.6898], ["Ge", "2a", 0, 0, 0]], "relaxed_in": "r²SCAN", "starting_structure": "a calculated one from the Alexandria database"}, "values": {"filled_shells": {"Pd 4d": {"electrons_per_atom": 9.4, "centre_eV": -3.07, "lower_mark_eV": -5.1, "upper_mark_eV": -1.3}, "Cu 3d": {"electrons_per_atom": 9.8, "centre_eV": -2.99, "lower_mark_eV": -4.5, "upper_mark_eV": -1.7}, "Ge 4s": {"electrons_per_atom": 1.5, "centre_eV": -9.32, "lower_mark_eV": -10.8, "upper_mark_eV": -2.2}, "Ge 4p": {"electrons_per_atom": 3.1, "centre_eV": -4.15, "lower_mark_eV": -6.5, "upper_mark_eV": -0.6}}, "states_at_the_fermi_level_per_eV_per_atom": 0.3, "mean_states_per_eV_per_atom_in_ranges_from_the_fermi_level": {"−1.5 to 0 eV": 0.52, "−0.3 to 0 eV": 0.32, "0 to 0.3 eV": 0.31, "0 to 1.5 eV": 0.29}, "shares_at_the_fermi_level_percent": {"Cu 3d": 21, "Pd 4d": 21, "Ge 4p": 20, "Ge 4s": 3, "the rest": 36}, "states_at_the_fermi_level_per_eV_per_atom_of_its_element": {"Pd 4d": 0.28, "Cu 3d": 0.094, "Ge 4s": 0.07, "Ge 4p": 0.53}}, "ground_state": {"method": "r²SCAN", "program": "our DFT code", "energy_above_hull_meV_per_atom": 104, "magnetic_order": "none"}, "notes_on_the_results": {"notes": ["Within 1.5 eV of the Fermi level the density of states, per eV and atom and averaged over about 0.1 eV, is highest (2.24) at the lower end of that range. Within 1.5 eV of the Fermi level it is lowest (0.26) at +1.35 eV."]}, "run_times": {"this_property": ["Our DFT code, r²SCAN single point with density of states (9 atoms, 486 k-points, 2,816-point k-mesh for the density of states): 29 s on 16 vCPUs (AMD EPYC)."]}}